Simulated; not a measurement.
{"formula": "In3TeI7", "space_group": "P3m1", "property": "orbital make-up of the electronic states", "method": {"name": "r²SCAN+rVV10, with Löwdin's projections of the states", "program": "our DFT code", "known_error": "In our tests on 61 crystals, our DFT code and VASP agreed within 0.05 eV on a centre and 1 point on a share nine times in ten, but another choice of orbitals often changes a share by 10 to 60% of itself, and typically moves a centre by 0.1 eV, or by 0.3 for an early metal's d and 0.7 for a metal's p."}, "notes": ["Our DFT code projects the states on free atoms' orbitals, made orthogonal by Löwdin's method, and our own script averages over energy, so counts and shares are approximate.", "A shell's centre is the mean energy of the middle 80% of its filled states, over all its element's atoms, and its marks are the means around their 10% and 90% points. Its count includes its share of the bonds, so a formally empty shell has one too.", "Energies are from the valence-band top, and states are counted down to −17 eV. A shell may have gaps between its marks, so its centre is a mean and needn't be a level. Weight in a distant band can pull a mark far out, and the centre too.", "The shares of the highest filled and the lowest empty state are means over any states that are degenerate with them. Those within 0.3 eV can differ, since a flatter band nearby can outweigh that state.", "The rest of the states lies in shells that aren't named, such as most elements' outer s, or in no orbital, as between the atoms.", "These states are calculated without spin–orbit coupling, which would split I 5p, In 5p and Te 5p.", "The remaining notes are on the crystal's structure and ground state.", "The gap of a halide in r²SCAN+rVV10 is typically 25 to 35% too narrow, by our tests.", "With spin–orbit coupling a gap in r²SCAN+rVV10 is usually too narrow, so it needn't be nearer the real one than the gap without."], "values": {"filled_shells": {"In 5s": {"electrons_per_atom": 1.1, "centre_eV": -5.4, "lower_mark_eV": -10.5, "upper_mark_eV": -3.8}, "In 5p": {"electrons_per_atom": 1.7, "centre_eV": null, "lower_mark_eV": null, "upper_mark_eV": -1.4}, "Te 5s": {"electrons_per_atom": 1.7, "centre_eV": -9.88, "lower_mark_eV": -10.7, "upper_mark_eV": -5.5}, "Te 5p": {"electrons_per_atom": 4.2, "centre_eV": -1.39, "lower_mark_eV": -4.3, "upper_mark_eV": -0.2}, "I 5p": {"electrons_per_atom": 5.2, "centre_eV": -1.56, "lower_mark_eV": -3.8, "upper_mark_eV": -0.3}}, "shares_within_0.3_eV_of_the_valence_band_top_percent": {"I 5p": 78, "Te 5p": 18, "In 5p": 2, "the rest": 1}, "shares_within_0.3_eV_of_the_conduction_band_bottom_percent": {"In 5s": 43, "I 5p": 36, "Te 5p": 13, "In 5p": 3, "the rest": 6}, "shares_of_the_highest_filled_state_percent": {"I 5p": 79, "Te 5p": 18, "In 5p": 2, "the rest": 1}, "shares_of_the_lowest_empty_state_percent": {"In 5s": 44, "I 5p": 34, "Te 5p": 14, "In 5p": 3, "the rest": 6}}, "structure": {"cell": {"a": 8.359, "c": 6.812}, "sites": [["In", "3d", 0.1582, 0.8418, 0], ["Te", "1a", 0, 0, 0.2486], ["I", "1b", "1/3", "2/3", 0.7448], ["I", "3d", 0.4992, 0.5008, 0.2343], ["I", "3d", 0.8334, 0.1666, 0.7358]], "relaxed_in": "r²SCAN+rVV10", "starting_structure": "a calculated one from the Alexandria database"}, "ground_state": {"method": "r²SCAN+rVV10", "program": "our DFT code", "energy_above_hull_meV_per_atom": 18, "magnetic_order": "none"}, "notes_on_the_results": {"notes": ["Part of In 5p lies far down, among the s bands, which pull its lower mark down to −12.0 eV, and can pull its centre too, which comes out at −4.94 eV, so neither is given as a value."]}, "run_times": {"this_property": ["Our DFT code, r²SCAN+rVV10 single point with density of states (11 atoms, 4×4×4 k-mesh, 8×8×8 k-mesh for the density of states): 60 s on 16 vCPUs (Intel Xeon)."]}}